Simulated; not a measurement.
{"title": "On bare bixbyite In₂O₃(111), one In atom takes 3 Cl and then 1 NH₃", "sort": "ligand addition", "process": "A model of a step in thermal atomic layer etching. Materials and reagents are varied systematically, so this pair needn't be a known or workable etch.", "surface": "bare bixbyite In₂O₃(111). The reacting atom is one of the top In atoms, chosen for its low coordination. It starts with 5 O as neighbours.", "notation": "Each energy is that of its equation's right side less the left, so it's negative where energy is released. What isn't in square brackets is a gas.", "series": [{"series": "On oxides, a metal atom takes 3 Cl and then 1 NH₃", "what_changes": "the surface", "here": "bare bixbyite In₂O₃(111)"}, {"series": "On the (111) face of a bixbyite oxide, a metal atom takes 3 Cl and then 1 NH₃", "what_changes": "the compound", "here": "In₂O₃"}, {"series": "On bare bixbyite In₂O₃(111), one In atom takes 3 Cl and then 1 of a neutral base", "what_changes": "the ligand", "here": "NH₃"}, {"series": "On bare bixbyite In₂O₃(111), one In atom takes 3 Cl and then one NH₃ after another", "what_changes": "their number", "here": 1}], "method": {"slab": "The slab was cut from the bulk crystal, with 3 trilayers, of which the lowest is held. Its back is bare and relaxed. For this record DFT relaxed all but the 40 held atoms of the slab's 120 (In₄₈O₇₂), in a periodic cell of 14.32 by 14.32 Å at 120° (1.78 nm²) that is 27.5 Å high.", "dft": "Plane-wave PAW DFT in our DFT code, with a cutoff of 570 eV (around which the plane waves fade out), the Γ point alone, Gaussian smearing of 0.02 eV and a dipole correction. Each gas is one molecule in a box, at the same cutoff. Structures were converged on r²SCAN+rVV10's own forces, to 0.03 eV/Å unless a doubt says otherwise, by our optimiser, in which a learned potential only chooses the next point. Each energy is then a single point with a search for lower electronic states, magnetic ones included. The values in HSE06-D3(BJ), rev-vdW-DF2, RPBE and ωB97M-V are such single points on r²SCAN+rVV10's structures, and not those methods' own minima or saddles. RPBE has no dispersion term, so can put a state that dispersion binds, as it does a large adsorbed molecule, far too high.", "search": "Each changed surface was searched with the potential PET-MAD-S 1.6, learned from r²SCAN without spin, with D3(BJ) added, in 480 to 816 relaxations from random starts, short hot dynamics, ligands placed anew, hops of anions and hops of protons. Only forms in which every ligand is whole and bonded to the reacting atom, and no other metal atom has moved by over 1.6 Å, were counted. Those counts include a deeper search, from new starts and with more moves of anions, for the surface with 3 Cl on its In atom and 3 H on its O atoms, the surface with 3 Cl and 1 NH₃ on its In atom and 3 H on its O atoms and the surface without its In atom and with 3 H in its place. Some of its starts had the Cl and OH where other ligands' searches had put them. The vacancy was also searched without the limit on moves, which gained 0.1 eV at most. More starts were then made from these states' forms and their relatives' (with other ligands, or more or fewer, on this slab or a like one), and most were first relaxed and ranked with a second learned potential. Such a start led DFT to the given form of [the surface with 3 Cl on its In atom and 3 H on its O atoms] and [the surface with 3 Cl and 1 NH₃ on its In atom and 3 H on its O atoms]. This record's counts and times leave out that ranking, and the starts that weren't kept. Molecules' shapes and spins were searched with the learned potential OrbMol-v2. DFT relaxed the lowest one or few of each, and its own lowest is given. A lower form may exist.", "crystal": "The bulk crystal is In₂O₃ in the space group Ia-3, relaxed in r²SCAN+rVV10, with a 3×3×3 mesh of k-points."}, "known_errors": ["This sort of step hasn't been checked against measurements on surfaces.", "A search with twice the effort and another seed led DFT to a form of one of the changed surfaces over 0.1 eV lower in 11 of 46 repeated cases (by up to 1.33 eV). Those repeats were made without any deeper search. On halides, slabs with 1.5 to 2.1 times the atoms changed 12 cases' energies by 0.076 eV on average (2.1% of their mean size), and by at most 0.22. VASP, on the same structures and where it found the same total moments, changed 26 cases' energies by 0.035 eV on average (1.3% of their mean size), and by at most 0.18. A finer k-mesh changed 24 cases' energies by 0.007 eV on average (0.2% of their mean size), and by at most 0.08.", "With two or more ligands on the atom, one search alone can miss a far lower form. ", "Molecules and crystals passed our check of the changes between like cases, against measured or tabulated enthalpies, which include the vibrations that these energies lack. r²SCAN+rVV10's mean errors, with their shares of the enthalpies' mean size, were 0.17 eV (5%) for 19 sublimations of halides, 0.10 eV (9%) for 13 gaseous dimers and adducts, 0.31 eV (33%) for 9 gas reactions that each exchange two to four F for Cl (half of it from InF₃ alone) and 0.33 eV (35%) for 4 reactions that form gaseous acetylacetonates. In the first two groups its values mostly lie above the enthalpies. On r²SCAN+rVV10's structures the four shares were 4, 8, 50 and 52% in HSE06-D3(BJ); 11, 10, 39 and 46% in rev-vdW-DF2; 43, 42, 41 and 53% in RPBE; 4, 5, 35 and 24% in ωB97M-V.", "Energies are electronic ones, extrapolated to no smearing, with no zero-point, thermal or entropy terms and no spin–orbit coupling. They hold for this slab and coverage, and the slab's size wasn't varied for this case.", "These are differences between minima. No barrier was calculated, nor any decomposition of the ligands, and each gas is the one written molecule, though some would condense or form larger ones."], "values": [{"quantity": "energy to take up the last ligand", "definition": "[the surface with 3 Cl on its In atom and 3 H on its O atoms] + NH₃ → [the surface with 3 Cl and 1 NH₃ on its In atom and 3 H on its O atoms]", "eV": {"r²SCAN+rVV10": -0.98, "HSE06-D3(BJ)": -0.98, "rev-vdW-DF2": -0.95, "ωB97M-V": -1.08}}, {"quantity": "energy for the atom to leave with its ligands", "definition": "[the surface with 3 Cl and 1 NH₃ on its In atom and 3 H on its O atoms] → [the surface without its In atom and with 3 H in its place] + InCl₃(NH₃)", "eV": {"r²SCAN+rVV10": 3.57, "HSE06-D3(BJ)": 3.42, "rev-vdW-DF2": 2.81, "ωB97M-V": 3.71}}, {"quantity": "energy of the whole removal from this site", "definition": "[the starting surface] + 3 HCl + NH₃ → [the surface without its In atom and with 3 H in its place] + InCl₃(NH₃)", "eV": {"r²SCAN+rVV10": -2.66, "HSE06-D3(BJ)": -2.74, "rev-vdW-DF2": -2.46, "RPBE": -2.5, "ωB97M-V": -2.65}, "agreement": "The 4 methods with dispersion agree on the sign, and span 0.28 eV, or 11% of r²SCAN+rVV10's value. RPBE, without dispersion, has the same sign as r²SCAN+rVV10."}, {"quantity": "energy of the whole removal from the bulk crystal", "definition": "[one In atom's share of the bulk crystal] + 3 HCl + NH₃ → InCl₃(NH₃) + 1.5 H₂O", "eV": {"r²SCAN+rVV10": -1.42, "HSE06-D3(BJ)": -1.6, "rev-vdW-DF2": -1.54, "RPBE": -2.19, "ωB97M-V": -1.47}, "agreement": "The 4 methods with dispersion agree on the sign, and span 0.18 eV, or 13% of r²SCAN+rVV10's value. RPBE, without dispersion, has the same sign as r²SCAN+rVV10."}], "notes": ["In the search for the surface with 3 Cl on its In atom and 3 H on its O atoms, the learned potential met a form 0.98 eV below the given one, in which a ligand was no longer bonded to the reacting atom, and which DFT didn't calculate. That form was passed over, so the state may be metastable.", "With 3 Cl, 3 of the surface's own O have changed site. That state's energy includes this, on which the methods can differ much.", "With 3 Cl, a ligand is mainly bonded to a neighbouring In atom.", "In the search for the surface with 3 Cl and 1 NH₃ on its In atom and 3 H on its O atoms, the learned potential met a form 0.51 eV below the given one, in which a ligand was no longer bonded to the reacting atom, and which DFT didn't calculate. That form was passed over, so the state may be metastable.", "With 3 Cl and 1 NH₃, 1 Cl lies under the surface, and no way there was calculated. So that state's energy isn't that of binding on top.", "With 3 Cl and 1 NH₃, 2 of the surface's own O have changed site. That state's energy includes this, on which the methods can differ much."], "states": {"about": "All of these are r²SCAN+rVV10's, unless a key names another method. An atom's number is its place in the cell, and a bonded neighbour is any atom within about 1.3 times the sum of the covalent radii. A slab's gap and edges are those of the whole thin slab at its k-points, surface states and underside included, so they aren't the material's own. Where a molecule has no bound empty level, its LUMO is a state of its box. The dipole is the whole cell's, and is positive where its positive end is on top. Numbers differ from state to state. Positions are those of the reacting atom, its ligands and their bonded neighbours, or of the atoms around a vacancy, with the vacuum along +z.", "each": [{"state": "the starting surface", "formula": "In₄₈O₇₂", "bonded_neighbours_Å": {"In107": "O116 2.10, O78 2.13, O109 2.13, O110 2.15, O89 2.30"}, "bonds_that_tie_it_to_the_surface_Å": {"In107": [2.1, 2.13, 2.13, 2.15, 2.3]}, "bader_charges_e": {"In107": 1.91}, "gap_eV": {"r²SCAN+rVV10": 1.42, "HSE06-D3(BJ)": 2.39}, "band_edges_from_the_vacuum_eV": {"r²SCAN+rVV10": {"highest_filled": -6.51, "lowest_empty": -5.09}, "HSE06-D3(BJ)": {"highest_filled": -7.19, "lowest_empty": -4.8}}, "dipole_e_Å": 0.0, "positions_Å": "O78 5.51 3.12 10.99; O89 3.23 4.23 12.35; In107 5.17 3.21 13.09; O109 6.97 2.15 13.48; O110 5.53 5.29 13.48; O116 3.66 1.83 13.58"}, {"state": "the surface with 3 Cl on its In atom and 3 H on its O atoms", "formula": "In₄₈H₃O₇₂Cl₃", "other_starts_relaxed_by_dft_lie_higher_by_eV": [0.63, 0.97, 0.97, 1.12, 1.3, 1.31, 1.39], "bonded_neighbours_Å": {"In107": "O110 2.00, O78 2.12, O89 2.14, Cl124 2.54, Cl125 2.68", "H121": "O109 0.96", "H122": "O116 0.96", "H123": "O118 0.96"}, "bonds_that_tie_it_to_the_surface_Å": {"In107": [2.0, 2.12, 2.14]}, "ligands'_bonds_to_metal_atoms_Å": ["Cl: Cl124–In93 2.80, Cl124–In105 2.70, Cl124–In107 2.54", "Cl: Cl125–In102 2.52, Cl125–In107 2.68", "Cl: Cl126–In99 2.52, Cl126–In106 2.82, Cl126–In107 3.08"], "rise_from_its_starting_place_Å": 0.02, "bader_charges_e": {"In107": 1.84, "Cl124": -0.61, "Cl125": -0.64, "Cl126": -0.65, "sum over the ligands": -1.89}, "gap_eV": {"r²SCAN+rVV10": 1.5, "HSE06-D3(BJ)": 2.49}, "dipole_e_Å": 0.3}, {"state": "the surface with 3 Cl and 1 NH₃ on its In atom and 3 H on its O atoms", "formula": "In₄₈NH₆O₇₂Cl₃", "other_starts_relaxed_by_dft_lie_higher_by_eV": [0.58, 0.76, 0.89, 0.99, 0.99], "bonded_neighbours_Å": {"In107": "O116 2.07, O110 2.08, O89 2.24, N127 2.28, Cl126 2.58, Cl124 2.92", "H121": "O109 0.96", "H122": "O78 0.96", "H123": "O120 0.96"}, "bonds_that_tie_it_to_the_surface_Å": {"In107": [2.07, 2.08, 2.24]}, "ligands'_bonds_to_metal_atoms_Å": ["Cl: Cl124–In99 2.83, Cl124–In106 2.64, Cl124–In107 2.92", "Cl: Cl125–In102 2.72, Cl125–In105 2.84, Cl125–In107 3.08", "Cl: Cl126–In55 2.64, Cl126–In60 2.64, Cl126–In107 2.58", "NH₃: N127–In107 2.28"], "rise_from_its_starting_place_Å": 0.74, "bader_charges_e": {"In107": 1.88, "Cl124": -0.68, "Cl125": -0.71, "N127": -1.12, "sum over the ligands": -1.94}, "gap_eV": {"r²SCAN+rVV10": 1.44, "HSE06-D3(BJ)": 2.41}, "band_edges_from_the_vacuum_eV": {"r²SCAN+rVV10": {"highest_filled": -5.77, "lowest_empty": -4.33}, "HSE06-D3(BJ)": {"highest_filled": -6.49, "lowest_empty": -4.08}}, "dipole_e_Å": 0.63, "positions_Å": "In55 5.39 1.09 9.69; In60 7.24 4.21 9.88; O78 10.23 8.15 14.34; O89 3.26 4.13 12.24; In99 7.37 -0.20 12.98; In102 3.50 6.26 12.92; In105 1.70 2.80 13.11; In106 9.16 3.04 13.03; In107 4.71 3.49 13.83; O109 9.09 -0.81 14.26; O110 5.41 5.44 13.59; O116 3.49 1.82 13.86; O120 1.71 -0.99 14.10; H121 9.03 -0.76 15.22; H122 10.16 8.04 15.29; H123 1.73 -0.86 15.05; Cl124 7.20 2.14 14.55; Cl125 2.21 4.93 14.91; Cl126 5.90 2.78 11.65; N127 4.80 3.59 16.10; H128 4.18 2.87 16.46; H129 4.45 4.49 16.40; H130 5.73 3.43 16.47"}, {"state": "NH₃", "formula": "NH₃", "bader_charges_e": {"N1": -1.05}}, {"state": "the surface without its In atom and with 3 H in its place", "formula": "In₄₇H₃O₇₂", "other_starts_relaxed_by_dft_lie_higher_by_eV": [0.07, 0.17], "bonded_neighbours_Å": {"H120": "O108 1.00", "H121": "O109 0.97", "H122": "O115 0.96", "O108": "H120 1.00, In106 2.19, In99 2.20", "O78": "In60 2.15, In55 2.18, In63 2.21", "O89": "In102 2.10, In105 2.11, In63 2.19", "O109": "H121 0.97, In104 2.14, In102 2.18", "O115": "H122 0.96, In93 2.16, In105 2.16"}, "gap_eV": {"r²SCAN+rVV10": 1.46, "HSE06-D3(BJ)": 2.44}, "dipole_e_Å": 0.03, "positions_Å": "O78 5.58 3.09 11.04; O89 3.15 4.25 12.43; O108 6.95 2.18 13.29; O109 5.50 5.57 13.58; O115 3.37 1.67 13.91; H120 6.40 2.57 12.55; H121 5.46 4.63 13.36; H122 4.22 2.13 13.91"}, {"state": "InCl₃(NH₃)", "formula": "InNH₃Cl₃", "bonded_neighbours_Å": {"In1": "N5 2.28, Cl4 2.33, Cl3 2.33, Cl2 2.33"}, "bader_charges_e": {"In1": 1.67, "Cl2": -0.61, "Cl3": -0.61, "Cl4": -0.61, "N5": -1.12}, "homo_lumo_gap_eV": {"r²SCAN+rVV10": 5.29, "HSE06-D3(BJ)": 6.14}, "positions_Å": "In1 8.09 8.71 7.62; Cl2 6.03 8.87 6.54; Cl3 8.44 10.01 9.53; Cl4 9.96 8.14 6.34; N5 7.76 6.69 8.65; H6 8.42 6.00 8.29; H7 6.82 6.36 8.47; H8 7.90 6.77 9.65"}, {"state": "HCl", "formula": "HCl", "bonded_neighbours_Å": {"H1": "Cl2 1.28"}, "bader_charges_e": {"H1": 0.29, "Cl2": -0.29}}, {"state": "H₂O", "formula": "H₂O", "bonded_neighbours_Å": {"H1": "O2 0.96"}, "bader_charges_e": {"H1": 0.57, "O2": -1.14}}]}, "run_times": ["r²SCAN+rVV10 relaxation in our DFT code, with the learned potential PET-MAD choosing the steps, 22 runs (120 to 130 atoms): 43 to 234 s each on 16 vCPUs (AMD EPYC, AMD EPYC 9755, Intel Xeon, Intel Xeon Platinum 8375C).", "r²SCAN+rVV10 single point in our DFT code, with a search for lower electronic states, 22 runs (120 to 130 atoms): 70 to 396 s each on 16 vCPUs (AMD EPYC, AMD EPYC 9755, Intel Xeon).", "search for low forms with the learned potential PET-MAD and D3(BJ), 20 runs (122 to 150 atoms): 722 to 8,213 s each on 16 vCPUs (AMD EPYC, Intel Xeon).", "search for low forms with the learned potential PET-MAD and D3(BJ), 2 runs (120 to 122 atoms): 1,525 to 2,192 s each on 32 vCPUs (AMD EPYC).", "rev-vdW-DF2 single point in our DFT code, with a search for lower electronic states, 5 runs (120 to 130 atoms): 56 to 156 s each on 16 vCPUs (AMD EPYC, AMD EPYC 9755).", "RPBE single point in our DFT code, with a search for lower electronic states, 5 runs (120 to 130 atoms): 35 to 117 s each on 16 vCPUs (AMD EPYC, AMD EPYC 9755).", "HSE06-D3(BJ) single point in our DFT code, with a search for lower electronic states, 4 runs (120 to 130 atoms): 15 to 39 s each on one H100.", "ωB97M-V single point in our DFT code, with a search for lower electronic states, 2 runs (120 to 122 atoms): 31 to 50 s each on one H200.", "ωB97M-V single point in our DFT code, with a search for lower electronic states, 3 runs (122 to 130 atoms): 37 to 39 s each on one H100.", "search for a molecule's low forms with the learned potential OrbMol-v2, 4 runs (2 to 8 atoms): 8 to 27 s each on 8 vCPUs (AMD EPYC).", "r²SCAN+rVV10 relaxation of a molecule in our DFT code, with the learned potential OrbMol-v2 choosing the steps, 4 runs (2 to 8 atoms): 13 to 27 s each on 16 vCPUs (AMD EPYC).", "r²SCAN+rVV10 single point of a molecule in our DFT code, with a search for lower electronic states, 4 runs (2 to 8 atoms): 32 to 50 s each on 8 vCPUs (AMD EPYC).", "rev-vdW-DF2 single point of a molecule in our DFT code, with a search for lower electronic states, 4 runs (2 to 8 atoms): 18 to 38 s each on 8 vCPUs (AMD EPYC).", "RPBE single point of a molecule in our DFT code, with a search for lower electronic states, 4 runs (2 to 8 atoms): 9 to 31 s each on 8 vCPUs (AMD EPYC).", "HSE06-D3(BJ) single point of a molecule in our DFT code, with a search for lower electronic states, 3 runs (2 to 4 atoms): 17 to 23 s each on 8 vCPUs (AMD EPYC).", "ωB97M-V single point of a molecule in our DFT code, with a search for lower electronic states, 3 runs (2 to 4 atoms): 60 to 68 s each on 8 vCPUs (AMD EPYC).", "HSE06-D3(BJ) single point in our DFT code, with a search for lower electronic states (122 atoms): 17 s on one H200.", "HSE06-D3(BJ) single point of a molecule in our DFT code, with a search for lower electronic states (8 atoms): 12 s on one H200.", "ωB97M-V single point of a molecule in our DFT code, with a search for lower electronic states (8 atoms): 20 s on one H200.", "r²SCAN+rVV10 single point of the bulk crystal in our DFT code, with a search for lower electronic states (40 atoms): 20 s on 16 vCPUs (AMD EPYC).", "rev-vdW-DF2 single point of the bulk crystal in our DFT code, with a search for lower electronic states (40 atoms): 20 s on 16 vCPUs (Intel Xeon).", "RPBE single point of the bulk crystal in our DFT code, with a search for lower electronic states (40 atoms): 14 s on 16 vCPUs (Intel Xeon).", "HSE06-D3(BJ) single point of the bulk crystal in our DFT code, with a search for lower electronic states (40 atoms): 23 s on one H100.", "ωB97M-V single point of the bulk crystal in our DFT code, with a search for lower electronic states (40 atoms): 45 s on one H200."]}